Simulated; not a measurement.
{"formula": "Ho5Bi3", "space_group": "Pnma", "property": "electric field gradients and quadrupole couplings", "method": {"name": "r²SCAN+rVV10", "program": "our DFT code", "known_error": "In our tests on 74 crystals, 83 quadrupole couplings of various elements lay typically 10% from the measured ones, and within 25% four times in five, though small ones can be far off."}, "notes": ["The gradients are for atoms at rest. Vzz is the tensor's principal value of largest size. A coupling is the size of eQVzz/h, for the isotope's tabulated quadrupole moment Q (Stone, IAEA, INDC(NDS)-0833, 2021, and for Bi arXiv:2503.19488). A site's number counts its element's sites in the structure's order. The gradients are calculated with harder PAW data than usual, which can change the gradients at elements other than Bi by about a tenth.", "Spin–orbit coupling is left out, which can move the gradients at and beside Bi. In our tests it moved some heavy elements' by next to nothing, and Bi's in Bi₂Se₃ by over half.", "In our tests on five metals of lanthanides with 4f in the core, each relaxed in both codes, our DFT code's and VASP's gradients at atoms other than the lanthanide and Pt differed by up to a quarter, and small ones and their asymmetries by more.", "Any hyperfine field from the 4f moments of Ho is left out.", "The remaining notes are on the crystal's structure and ground state.", "Ho is calculated as trivalent, with its 4f electrons held in the core, so their moment and levels are left out. Its PAW file is pslibrary's, regenerated with an added f projector that was set by agreement with VASP.", "The ground state's values with spin–orbit coupling are our DFT code's without it, plus the changes that VASP finds in r²SCAN, since our DFT code can't add it with our PAW files that hold 4f electrons in the core."], "caution": "Some of these results are doubtful; see the notes after them.", "values": {"sites": {"Ho1": {"Vzz_1e21_V_per_m2": null}, "Ho2": {"Vzz_1e21_V_per_m2": null}, "Ho3": {"Vzz_1e21_V_per_m2": null}, "Ho4": {"Vzz_1e21_V_per_m2": null}, "Bi1": {"Vzz_1e21_V_per_m2": 12.0, "asymmetry": 0.14, "Vzz_axis": "towards a neighbouring Ho", "isotope": "209Bi", "quadrupole_coupling_size_MHz": 122, "highest_NQR_line_MHz": 20.3}, "Bi2": {"Vzz_1e21_V_per_m2": -13.1, "asymmetry": 0.72, "Vzz_axis": "at 56° to its shortest bond (to Ho)", "isotope": "209Bi", "quadrupole_coupling_size_MHz": 133, "highest_NQR_line_MHz": 21.3}}}, "structure": {"cell": {"a": 8.13, "b": 9.365, "c": 11.88}, "sites": [["Ho", "4c", 0.0243, 0.25, 0.0116], ["Ho", "4c", 0.1853, 0.25, 0.2813], ["Ho", "4c", 0.3543, 0.25, 0.7851], ["Ho", "8d", 0.1938, 0.0637, 0.5593], ["Bi", "4c", 0.4078, 0.25, 0.0422], ["Bi", "8d", 0.0661, 0.0043, 0.8259]], "relaxed_in": "r²SCAN+rVV10", "starting_structure": "a calculated one from the Materials Project"}, "ground_state": {"method": "r²SCAN+rVV10", "program": "our DFT code", "energy_above_hull_meV_per_atom": 0, "magnetic_order_without_4f_moments": "none"}, "notes_on_the_results": {"notes": ["In 10²¹ V/m², Vzz comes out as −8.92 (asymmetry 0.71) at Ho1, +6.58 (asymmetry 0.99) at Ho2, −13.5 (asymmetry 0.69) at Ho3 and −14.5 (asymmetry 0.42) at Ho4. That isn't given as a value, since the 4f electrons are frozen as a round shell, which leaves out their own gradient.", "By Löwdin's projections, Bi1's p orbital along the axis of Vzz holds 1.25 electrons, and the two across it 1.28 each on average; Bi2's p orbital along the axis of Vzz holds 1.27 electrons, and the two across it 1.26 each on average. These counts move charge from anions to cations, so they compare only between sites with like neighbours, and to about 0.03 electron. In our tests an imbalance of under 0.2 electron followed the gradient poorly.", "Where the asymmetry is near 1, Vzz's sign and axis say little."]}, "run_times": {"this_property": ["Our DFT code, r²SCAN+rVV10 single point with electric field gradients, 2 runs (32 atoms, 800 eV cutoff): 1.9 min (72 k-points) and 1.9 min (120 k-points) on 16 vCPUs (AMD EPYC).", "Our DFT code, r²SCAN+rVV10 single point (32 atoms, 96 k-points): 82 s on 16 vCPUs (AMD EPYC).", "Together these used 83 vCPU-minutes."]}}